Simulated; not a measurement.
{"formula": "Zr3Co8Ga", "space_group": "R3m", "property": "electric field gradients and quadrupole couplings", "method": {"name": "r²SCAN", "program": "dft", "known_error": "In our tests on 74 crystals, none a known magnet or with a U, 83 quadrupole couplings lay typically 10% from the measured ones, but small ones can be far off, and in four salts with nearly degenerate d orbitals Fe's Mössbauer splittings were mostly 1.6 to 3 times too large."}, "notes": ["The gradients are for atoms at rest. Vzz is the tensor's principal value of largest size. A coupling is the size of eQVzz/h, for the isotope's tabulated quadrupole moment Q (Stone, IAEA, INDC(NDS)-0833, 2021). A site's number counts its element's sites in the structure's order.", "The gradients are those of the magnetic state, whose order, uneven filling of the orbitals or slight distortion can give a site a gradient or an asymmetry that the structure's symmetry forbids. Where it makes a site's atoms differ, the largest is given. An NQR line leaves out the hyperfine field of that order, which would split it.", "The remaining notes are on the crystal's structure and ground state.", "r²SCAN puts the magnetic metals Cr, Fe and Co too low in energy beside many of their compounds, so one that has been made can seem unstable, most of all where that element is among its competing phases.", "r²SCAN can give a metal moments that are too large, or that the real one lacks, and can choose the wrong order."], "structure": {"cell": {"a": 4.856, "c": 23.798}, "sites": [["Zr", "3a", 0, 0, 0], ["Zr", "3a", 0, 0, 0.1276], ["Zr", "3a", 0, 0, 0.5108], ["Co", "3a", 0, 0, 0.3172], ["Co", "3a", 0, 0, 0.8169], ["Co", "9b", 0.1665, 0.8335, 0.3998], ["Co", "9b", 0.1657, 0.8343, 0.9002], ["Ga", "3a", 0, 0, 0.6334]], "relaxed_in": "r²SCAN", "starting_structure": "a calculated one, made by putting other elements into a structure from the Materials Project or the Crystallography Open Database and relaxing it with the learned potential PET-OMat"}, "values": {"sites": {"Zr1": {"Vzz_1e21_V_per_m2": -0.21, "asymmetry": 0.0, "isotope": "91Zr", "quadrupole_coupling_size_MHz": 0.882, "highest_NQR_line_MHz": 0.265}, "Zr2": {"Vzz_1e21_V_per_m2": -0.59, "asymmetry": 0.0, "isotope": "91Zr", "quadrupole_coupling_size_MHz": 2.51, "highest_NQR_line_MHz": 0.753}, "Zr3": {"Vzz_1e21_V_per_m2": 1.86, "asymmetry": 0.0, "isotope": "91Zr", "quadrupole_coupling_size_MHz": 7.9, "highest_NQR_line_MHz": 2.37}, "Co1": {"Vzz_1e21_V_per_m2": -5.44, "asymmetry": 0.0, "isotope": "59Co", "quadrupole_coupling_size_MHz": 55.2, "highest_NQR_line_MHz": 11.8}, "Co2": {"Vzz_1e21_V_per_m2": -4.35, "asymmetry": 0.0, "isotope": "59Co", "quadrupole_coupling_size_MHz": 44.2, "highest_NQR_line_MHz": 9.48}, "Co3": {"Vzz_1e21_V_per_m2": -4.87, "asymmetry": 0.68, "isotope": "59Co", "quadrupole_coupling_size_MHz": 49.4, "highest_NQR_line_MHz": 10.1}, "Co4": {"Vzz_1e21_V_per_m2": -6.09, "asymmetry": 0.27, "isotope": "59Co", "quadrupole_coupling_size_MHz": 61.8, "highest_NQR_line_MHz": 13.2}, "Ga": {"Vzz_1e21_V_per_m2": -0.74, "asymmetry": 0.0, "Vzz_axis": "along c (towards a neighbouring Zr)", "isotope": "69Ga", "quadrupole_coupling_size_MHz": 3.07, "highest_NQR_line_MHz": 1.53}}}, "ground_state": {"method": "r²SCAN", "program": "dft", "energy_above_hull_meV_per_atom": 64, "magnetic_order": "ferromagnetic"}, "notes_on_the_results": {"notes": ["By Löwdin's projections, Ga's p orbital along the axis of Vzz holds 0.94 electrons, and the two across it 0.93 each on average. These counts move charge from anions to cations, so they compare only between sites with like neighbours, and to about 0.03 electron. In our tests an imbalance of under 0.2 electron followed the gradient poorly.", "At Zr1, Zr2, Zr3, Co1, Co2, Co3 and Co4, a coarser mesh of k-points may change the gradient by up to a quarter, or by 0.04 × 10²¹ V/m² where it is small."]}, "run_times": {"this_property": ["r²SCAN single point with electric field gradients, 2 runs (12 atoms, spin-polarised): 56 s (500 k-points) and 2.0 min (1,323 k-points) on 16 vCPUs (AMD EPYC).", "r²SCAN single point (12 atoms, 784 k-points, spin-polarised): 88 s on 16 vCPUs (AMD EPYC).", "Together these used 70 vCPU-minutes."]}}